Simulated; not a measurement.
{"formula": "Sc5Ir6Zn", "space_group": "Immm", "property": "plasma frequency and Fermi velocity", "method": {"name": "r²SCAN", "program": "The DFT code and BoltzTraP2 26.3.1", "known_error": "In our tests on 28 metals, its plasma frequencies missed the measured ones by 13% in the median and were mostly too high, most of all in the magnets Fe and FeSn, at 1.7 and 2.6 times the measured."}, "notes": ["BoltzTraP2 interpolated the bands from 454 irreducible k-points. The sums over the Fermi surface are at 300 K, without spin–orbit coupling. The plasma frequency is Drude's, unscreened. All electrons are taken to have one mean free path λ, which isn't calculated. Correlations that make electrons heavier are left out."], "values": {"plasma_frequency_eV": 4.93, "rms_fermi_velocity_1e5_m_per_s": 6.94, "resistivity_times_mean_free_path_1e-16_ohm_m2": 15.4, "lowest_plasma_frequency_eV": 4.74, "highest_plasma_frequency_eV": 5.22, "resistivity_times_mean_free_path_along_best_axis_1e-16_ohm_m2": 14.3, "resistivity_times_mean_free_path_along_worst_axis_1e-16_ohm_m2": 16.4}, "structure": {"cell": {"a": 4.488, "b": 6.368, "c": 13.448}, "sites": [["Sc", "2a", 0, 0, 0], ["Sc", "4i", 0, 0, 0.339], ["Sc", "4j", 0.5, 0, 0.1676], ["Ir", "4h", 0, 0.2507, 0.5], ["Ir", "8l", 0, 0.2505, 0.1662], ["Zn", "2d", 0.5, 0, 0.5]], "relaxed_in": "r²SCAN", "starting_structure": "a calculated one from the Alexandria database"}, "ground_state": {"method": "r²SCAN", "program": "dft", "energy_above_hull_meV_per_atom": 7, "magnetic_order": "none"}, "notes_on_the_results": {"notes": ["The plasma frequency is 5.22 eV along b, 4.83 along c and 4.74 along a, with a root mean square of 4.93. On their own k-mesh, these sums have 0.31 states per eV and atom at the Fermi level.", "The resistivity times λ is 14.3 × 10⁻¹⁶ Ω m² along b, 15.6 along c and 16.4 along a, with a harmonic mean of 15.4."]}, "run_times": {"this_property": ["r²SCAN single point with band energies, 5 runs (12 atoms, 240 k-points): from 10 s (bands at 77 k-points) to 23 s (bands at 454 k-points) on 16 vCPUs (AMD EPYC), summing to 90 s.", "BoltzTraP2, band interpolation and Boltzmann transport, 3 runs (12 atoms, 6 bands): from 11 s (192 irreducible k-points) to 13 s (77 irreducible k-points) on 4 vCPUs (AMD EPYC), summing to 36 s.", "Together these used 26 vCPU-minutes."]}}